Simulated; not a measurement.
{"material": "amorphous Dy₀.₈Hf₀.₂O₁.₆ on monolayer WSe₂", "family": "amorphous insulators on monolayer channels", "design": {"channel": "WSe2", "host": "Dy", "guest": "Hf", "share": 0.2, "nitrogen": 0}, "what": "one periodic stack of amorphous Dy₀.₈Hf₀.₂O₁.₆ and monolayer WSe₂, with two interfaces", "formula": "Dy36Hf9W12H8O76Se24", "method": "A stack is periodic, with one perfect trigonal prismatic sheet of 12 formula units between the two faces of a film of the insulator. The film was melted and quenched alone by the learned potential PET-MAD, with every mass set to 25 u, and four hydrogens on each face, which extra anions balance (two H₂O in an oxide). Restraints kept it within 21 Å, the anions apart, and each hydrogen on an anion near its face. That potential, with D3's dispersion, laid the sheet on the film and set the stack's height. Then r²SCAN+rVV10 relaxed its atoms for up to about eight steps at Γ, and r²SCAN at one other k-point lined up the sheet and the film's middle by the potentials at their atoms. The insulator's edges are medians over 3 cells of the glass alone, which PET-MAD quenched and r²SCAN relaxed. They are from PBE0 with 1/ε∞ of exact exchange, in one snapshot of PET-MAD's zero-point and 300 K vibrations. The sheet is cut from the 2H crystal, as r²SCAN+rVV10 relaxes that. Its edges are the free sheet's in HSE06, each moved as spin–orbit coupling moves r²SCAN's. The code is our DFT code, but for the crystal, the spin–orbit shifts and the glass's ε∞, which are VASP's. VASP is version 6.6.1, in our patched build r9 for the channel, and its unpatched build for the permittivity. Stacks and cells of the glass are tested by their structures, with limits of our own, and those that fail are left out of the means. A stack fails if its film flew apart in the melt, if its film is polarised, if it holds a molecule of N₂, or if it partly crystallised. A cell of the glass fails for either of the last two reasons, and also counts as partly crystallised if neighbouring cations' bond-order vectors q₆ overlap by over 0.5 on average. One with a bond between two anions is also run in r²SCAN on 2×2×2 k-points, and fails unless it has a gap of at least 0.5 eV there. Any that fail several tests are counted under only one. The method's own check against measurements was made without these tests. A film counts as polarised if its ions' formal charges, such as −2 for O, add up to a dipole of over 15 e Å, or if its potential varies by over 1 eV with depth. That potential is r²SCAN's at the atoms, less the bulk glass's, averaged over each of six layers 3 Å deep, and without the part that the two surfaces share in the median of this design's films.", "check_against_measurements": {"summary": "This method failed its check, against 20 barriers for holes by photoemission on MoS₂ and WS₂ of one or more layers. A change of insulator was 1.31 eV off (root mean square), where 0.5 was allowed and predicting no change gives 1.28. The values were 1.0 eV off, and the worst, one each of TiO₂ and ZnO, 2.5 eV. Three changes of channel on silica were 0.95 eV off, against 0.57. Six conduction edges by internal photoemission were from 0.4 eV too low to 1.4 eV too high. These figures are from before hydrogen was tethered to the anions in the melt. The channel's gap, which the barrier for electrons subtracts, is unchecked, as are the density, the permittivity and the bonds.", "properties": {}}, "known_limit": "Where our DFT code holds a lanthanide's 4f shell in the core, it uses pslibrary's PAW files with an added f projector. That projector was set by agreement with VASP, so a repeat in VASP isn't wholly independent.", "caveats": ["A stack has a gap if r²SCAN gives it over 0.3 eV at its one k-point. The others are averaged in, and the mean is unsound if they are the majority.", "The learned potential treated Dy as Y. DFT has Dy with its 4f shell in the core, so the edges leave out any 4f levels.", "By our own rule, a cell is partly crystallised if its cations' strongest Bragg peak is over half a perfect crystal's. Glassy ones have 0.15 to 0.4 of it, and some lie between.", "The hybrid's gaps of these glasses can miss those of real films by about 2 eV either way. Silica's is 9.9 eV against a measured 8.9 (Afanas'ev and Stesmans, 2000).", "The quick quench leaves defects in some films, such as molecules of water, or silicon with under four anions."], "caution": "Some of these results are doubtful; see the notes after them.", "this_stack": {"electron_barrier_ev": 2.986, "hole_barrier_ev": 1.065, "r2scan_gap_at_one_k_point_ev": 1.711}, "mean_of_all_stacks": {"electron_barrier_ev": 2.931, "hole_barrier_ev": 1.126, "percent_with_a_gap": 100.0}, "stacks_in_the_mean": "11 of 16", "partly_crystallised": false, "strongest_bragg_peak_of_the_cations": 0.34, "closest_pair_across_without_hydrogen": {"atoms": "Se–O", "angstrom": 2.74}, "hydrogens_on_no_anion": 0, "oxygens_with_two_or_more_hydrogens": 0, "quench_ps": 13.8, "structure_from_learned_potential": {"lattice_angstrom": [[11.424, 0.0, 0.0], [-5.712, 9.894, 0.0], [0.0, 0.0, 24.286]], "sites_fractional": [["W", 0.1691, 0.6857, 0.0621], ["Se", 0.8382, 0.3551, 0.9938], ["Se", 0.8373, 0.3528, 0.1305], ["W", 0.3374, 0.0196, 0.0599], ["Se", 0.0032, 0.6851, 0.9929], ["Se", 0.0041, 0.6892, 0.1305], ["W", 0.1713, 0.1888, 0.059], ["Se", 0.8375, 0.8534, 0.9922], ["Se", 0.8386, 0.8558, 0.1286], ["W", 0.3368, 0.5202, 0.0611], ["Se", 0.0036, 0.1884, 0.991], ["Se", 0.0042, 0.1853, 0.1283], ["W", 0.503, 0.8525, 0.0606], ["Se", 0.1696, 0.5202, 0.9932], ["Se", 0.1706, 0.5195, 0.1299], ["W", 0.5037, 0.3555, 0.0616], ["Se", 0.1712, 0.0204, 0.9909], ["Se", 0.1729, 0.0232, 0.1262], ["W", 0.6706, 0.6877, 0.0612], ["Se", 0.3391, 0.3559, 0.9916], ["Se", 0.3355, 0.3527, 0.1292], ["W", 0.8375, 0.021, 0.0597], ["Se", 0.5035, 0.6861, 0.9924], ["Se", 0.5039, 0.6873, 0.1295], ["W", 0.6716, 0.1883, 0.0616], ["Se", 0.3342, 0.8486, 0.9932], ["Se", 0.3377, 0.8546, 0.1295], ["W", 0.8379, 0.5205, 0.0624], ["Se", 0.5056, 0.1901, 0.9943], ["Se", 0.5028, 0.1864, 0.1293], ["W", 0.0048, 0.8542, 0.0603], ["Se", 0.6722, 0.5211, 0.9937], ["Se", 0.6701, 0.5214, 0.1302], ["W", 0.0039, 0.3535, 0.0613], ["Se", 0.6692, 0.0213, 0.992], ["Se", 0.6705, 0.0196, 0.1285], ["Dy", 0.8701, 0.518, 0.6892], ["Dy", 0.3938, 0.8198, 0.4478], ["O", 0.7803, 0.4304, 0.7742], ["O", 0.2264, 0.7888, 0.2957], ["Dy", 0.0092, 0.308, 0.293], ["O", 0.7643, 0.019, 0.8388], ["Dy", 0.2048, 0.6007, 0.5993], ["O", 0.5318, 0.3034, 0.4458], ["O", 0.3967, 0.1738, 0.3254], ["O", 0.352, 0.7722, 0.5395], ["O", 0.8684, 0.5702, 0.6048], ["O", 0.2026, 0.3231, 0.6537], ["O", 0.8239, 0.0711, 0.2584], ["O", 0.5212, 0.7002, 0.4706], ["O", 0.9185, 0.7517, 0.5136], ["Hf", 0.2022, 0.2204, 0.7256], ["O", 0.3888, 0.2399, 0.7387], ["Hf", 0.9459, 0.4703, 0.8229], ["O", 0.1807, 0.1721, 0.5448], ["Dy", 0.598, 0.1505, 0.4616], ["O", 0.9067, 0.0849, 0.621], ["O", 0.8742, 0.5068, 0.443], ["Dy", 0.3954, 0.5157, 0.8349], ["O", 0.2937, 0.2788, 0.4235], ["O", 0.4331, 0.0243, 0.8841], ["O", 0.7861, 0.7219, 0.4159], ["O", 0.6894, 0.8976, 0.7298], ["Dy", 0.3086, 0.1322, 0.4892], ["Dy", 0.9951, 0.2077, 0.8207], ["O", 0.7659, 0.2633, 0.5294], ["Dy", 0.3281, 0.824, 0.83], ["O", 0.4777, 0.7521, 0.8263], ["O", 0.4864, 0.1651, 0.5488], ["O", 0.1746, 0.1784, 0.8084], ["O", 0.1792, 0.3918, 0.8671], ["O", 0.8957, 0.075, 0.4894], ["O", 0.0344, 0.3675, 0.5813], ["O", 0.3071, 0.6297, 0.3976], ["Dy", 0.0255, 0.7611, 0.273], ["O", 0.2023, 0.9257, 0.8077], ["Dy", 0.507, 0.8625, 0.6889], ["O", 0.1898, 0.7721, 0.4085], ["O", 0.4634, 0.3756, 0.8527], ["Dy", 0.351, 0.5028, 0.4452], ["O", 0.341, 0.5158, 0.5555], ["Dy", 0.665, 0.3464, 0.5843], ["O", 0.6205, 0.4273, 0.6678], ["O", 0.1262, 0.0302, 0.7003], ["Dy", 0.0652, 0.1789, 0.4305], ["O", 0.6312, 0.4911, 0.5396], ["O", 0.6061, 0.9699, 0.4871], ["O", 0.8117, 0.2935, 0.2982], ["O", 0.7662, 0.2894, 0.6625], ["O", 0.0834, 0.9575, 0.2325], ["O", 0.1363, 0.3666, 0.4813], ["O", 0.3256, 0.8039, 0.7436], ["Dy", 0.7511, 0.6743, 0.5873], ["O", 0.4808, 0.5134, 0.3726], ["Hf", 0.0021, 0.7945, 0.8033], ["Dy", 0.0123, 0.7935, 0.4244], ["O", 0.1974, 0.7858, 0.6295], ["Hf", 0.8348, 0.4142, 0.3619], ["O", 0.1448, 0.6255, 0.8227], ["Dy", 0.7142, 0.0765, 0.3397], ["O", 0.0832, 0.002, 0.4548], ["Hf", 0.1863, 0.3344, 0.5691], ["Dy", 0.3854, 0.959, 0.5811], ["Dy", 0.9902, 0.9755, 0.543], ["O", 0.674, 0.3398, 0.8838], ["O", 0.1201, 0.2044, 0.2679], ["O", 0.0063, 0.3853, 0.7655], ["Dy", 0.9521, 0.9871, 0.2976], ["Dy", 0.5708, 0.2268, 0.713], ["Dy", 0.5182, 0.7365, 0.5617], ["O", 0.0609, 0.5149, 0.6718], ["O", 0.3062, 0.4472, 0.754], ["O", 0.9697, 0.6096, 0.3368], ["Dy", 0.9677, 0.4125, 0.4932], ["O", 0.7232, 0.8857, 0.3576], ["Dy", 0.678, 0.5097, 0.8313], ["Dy", 0.7024, 0.525, 0.4565], ["O", 0.3646, 0.6498, 0.6666], ["Hf", 0.0449, 0.7452, 0.5714], ["O", 0.8775, 0.8602, 0.7857], ["Dy", 0.7587, 0.0683, 0.5582], ["O", 0.5387, 0.1274, 0.7916], ["O", 0.9485, 0.8406, 0.6206], ["O", 0.6113, 0.692, 0.64], ["O", 0.0307, 0.4291, 0.3706], ["O", 0.1704, 0.5242, 0.2766], ["O", 0.9068, 0.6297, 0.8491], ["Hf", 0.6822, 0.83, 0.8059], ["Hf", 0.1637, 0.6284, 0.3499], ["Dy", 0.4938, 0.5251, 0.6937], ["O", 0.6707, 0.69, 0.8717], ["O", 0.8866, 0.3025, 0.8643], ["Dy", 0.68, 0.6779, 0.3386], ["Hf", 0.4638, 0.3284, 0.3734], ["Dy", 0.7243, 0.8729, 0.4509], ["O", 0.0739, 0.9061, 0.3439], ["O", 0.1867, 0.9345, 0.5462], ["Dy", 0.9606, 0.284, 0.6685], ["O", 0.7639, 0.2355, 0.4054], ["O", 0.6755, 0.4539, 0.3588], ["Dy", 0.2088, 0.5716, 0.7368], ["Dy", 0.9016, 0.9513, 0.6891], ["Dy", 0.3146, 0.9681, 0.3524], ["O", 0.8331, 0.7624, 0.2768], ["O", 0.9915, 0.157, 0.7316], ["O", 0.5702, 0.9343, 0.6058], ["O", 0.5921, 0.6075, 0.7735], ["O", 0.953, 0.1438, 0.3551], ["O", 0.0759, 0.6102, 0.5331], ["O", 0.4341, 0.0291, 0.6715], ["Dy", 0.6668, 0.1449, 0.8595], ["Dy", 0.3589, 0.1635, 0.8256], ["O", 0.3747, 0.0111, 0.4481], ["O", 0.7439, 0.8465, 0.5438], ["Dy", 0.2208, 0.9045, 0.7034], ["O", 0.5093, 0.9703, 0.3711], ["O", 0.0087, 0.7196, 0.7331], ["H", 0.1755, 0.2177, 0.2363], ["H", 0.2268, 0.5788, 0.2471], ["H", 0.7846, 0.0601, 0.2225], ["H", 0.1732, 0.0308, 0.2398], ["H", 0.6077, 0.3294, 0.9108], ["H", 0.1498, 0.4262, 0.897], ["H", 0.4053, 0.0068, 0.9221], ["H", 0.701, 0.7221, 0.9085]]}, "structure_after_r2scan": {"lattice_angstrom": [[11.424, 0.0, 0.0], [-5.712, 9.894, 0.0], [0.0, 0.0, 24.286]], "sites_fractional": [["W", 0.1709, 0.7207, 0.0652], ["Se", 0.8406, 0.3907, 0.995], ["Se", 0.8399, 0.3886, 0.1336], ["W", 0.3398, 0.0559, 0.0638], ["Se", 0.0058, 0.7218, 0.9958], ["Se", 0.0052, 0.7234, 0.1335], ["W", 0.1737, 0.2243, 0.0623], ["Se", 0.8405, 0.8891, 0.9948], ["Se", 0.8409, 0.8902, 0.1329], ["W", 0.3405, 0.5564, 0.0639], ["Se", 0.0056, 0.223, 0.994], ["Se", 0.007, 0.222, 0.1322], ["W", 0.5061, 0.8881, 0.064], ["Se", 0.1724, 0.5559, 0.9956], ["Se", 0.1727, 0.5543, 0.1329], ["W", 0.5057, 0.3894, 0.0642], ["Se", 0.1736, 0.0559, 0.994], ["Se", 0.1747, 0.0596, 0.1308], ["W", 0.6737, 0.723, 0.064], ["Se", 0.3415, 0.3914, 0.9943], ["Se", 0.3386, 0.3887, 0.1326], ["W", 0.8404, 0.0559, 0.0632], ["Se", 0.5069, 0.7225, 0.9948], ["Se", 0.5072, 0.7227, 0.133], ["W", 0.6739, 0.2246, 0.0639], ["Se", 0.3361, 0.8841, 0.9972], ["Se", 0.3397, 0.8893, 0.1333], ["W", 0.8397, 0.5549, 0.0647], ["Se", 0.5055, 0.2229, 0.996], ["Se", 0.5061, 0.2226, 0.133], ["W", 0.007, 0.8902, 0.064], ["Se", 0.6736, 0.5548, 0.9957], ["Se", 0.6724, 0.5559, 0.1332], ["W", 0.0053, 0.3884, 0.0639], ["Se", 0.6723, 0.0567, 0.9948], ["Se", 0.6734, 0.0564, 0.1317], ["Dy", 0.8718, 0.506, 0.6882], ["Dy", 0.395, 0.8091, 0.4458], ["O", 0.7839, 0.4259, 0.7739], ["O", 0.2222, 0.774, 0.2957], ["Dy", 0.0057, 0.2936, 0.2962], ["O", 0.767, 0.017, 0.8379], ["Dy", 0.2046, 0.5886, 0.5972], ["O", 0.531, 0.2948, 0.4463], ["O", 0.3918, 0.1627, 0.3254], ["O", 0.3517, 0.7604, 0.5375], ["O", 0.8683, 0.5598, 0.6042], ["O", 0.2001, 0.3112, 0.6518], ["O", 0.8262, 0.0664, 0.2588], ["O", 0.5242, 0.689, 0.4686], ["O", 0.915, 0.7384, 0.5129], ["Hf", 0.1995, 0.2089, 0.7237], ["O", 0.3872, 0.2286, 0.7357], ["Hf", 0.9512, 0.4674, 0.8211], ["O", 0.1782, 0.1602, 0.5433], ["Dy", 0.596, 0.1412, 0.4629], ["O", 0.9063, 0.0731, 0.6202], ["O", 0.8678, 0.4932, 0.4439], ["Dy", 0.3951, 0.5044, 0.8314], ["O", 0.2924, 0.2655, 0.4236], ["O", 0.4397, 0.0219, 0.882], ["O", 0.7844, 0.7117, 0.4145], ["O", 0.6905, 0.8895, 0.7296], ["Dy", 0.3074, 0.1202, 0.4885], ["Dy", 0.9972, 0.2038, 0.8188], ["O", 0.765, 0.2518, 0.5287], ["Dy", 0.3329, 0.8161, 0.828], ["O", 0.4811, 0.7428, 0.8253], ["O", 0.4858, 0.1542, 0.5478], ["O", 0.1767, 0.173, 0.8071], ["O", 0.1806, 0.3819, 0.8668], ["O", 0.8961, 0.0648, 0.4897], ["O", 0.0327, 0.3554, 0.5795], ["O", 0.3017, 0.615, 0.3984], ["Dy", 0.0204, 0.7495, 0.2745], ["O", 0.2066, 0.9182, 0.8059], ["Dy", 0.509, 0.8477, 0.6862], ["O", 0.1898, 0.7626, 0.4079], ["O", 0.4674, 0.3675, 0.8512], ["Dy", 0.3503, 0.4909, 0.4451], ["O", 0.3416, 0.5051, 0.5547], ["Dy", 0.6659, 0.3368, 0.5833], ["O", 0.6217, 0.4191, 0.6666], ["O", 0.1234, 0.0168, 0.7008], ["Dy", 0.0647, 0.1658, 0.4309], ["O", 0.6312, 0.4821, 0.5406], ["O", 0.6068, 0.9585, 0.4854], ["O", 0.81, 0.2846, 0.2979], ["O", 0.7673, 0.2798, 0.6617], ["O", 0.0679, 0.9382, 0.2301], ["O", 0.1366, 0.3545, 0.4809], ["O", 0.3294, 0.7954, 0.742], ["Dy", 0.7502, 0.6649, 0.5885], ["O", 0.4735, 0.4991, 0.3712], ["Hf", 0.0062, 0.7893, 0.8014], ["Dy", 0.0088, 0.7791, 0.4237], ["O", 0.1974, 0.7736, 0.6277], ["Hf", 0.8301, 0.4028, 0.3625], ["O", 0.1534, 0.6168, 0.8229], ["Dy", 0.71, 0.0643, 0.3396], ["O", 0.0803, 0.9873, 0.4541], ["Hf", 0.1851, 0.3234, 0.5668], ["Dy", 0.3836, 0.9462, 0.5794], ["Dy", 0.9893, 0.963, 0.5426], ["O", 0.6737, 0.3367, 0.8873], ["O", 0.1138, 0.1876, 0.2681], ["O", 0.0072, 0.3779, 0.7642], ["Dy", 0.9425, 0.9709, 0.2986], ["Dy", 0.5681, 0.2152, 0.7092], ["Dy", 0.5185, 0.7253, 0.5592], ["O", 0.0616, 0.5035, 0.6698], ["O", 0.3043, 0.4364, 0.7516], ["O", 0.9663, 0.6003, 0.3397], ["Dy", 0.9661, 0.3991, 0.4914], ["O", 0.7238, 0.8755, 0.3557], ["Dy", 0.683, 0.5064, 0.829], ["Dy", 0.6992, 0.5166, 0.4568], ["O", 0.3627, 0.637, 0.6648], ["Hf", 0.0425, 0.7321, 0.5697], ["O", 0.8776, 0.8501, 0.7843], ["Dy", 0.7586, 0.0574, 0.5572], ["O", 0.543, 0.1283, 0.7896], ["O", 0.9485, 0.8292, 0.6207], ["O", 0.6108, 0.6871, 0.641], ["O", 0.0245, 0.416, 0.3734], ["O", 0.1642, 0.508, 0.2779], ["O", 0.9133, 0.6269, 0.8482], ["Hf", 0.6861, 0.8272, 0.806], ["Hf", 0.1586, 0.6158, 0.3511], ["Dy", 0.4916, 0.5127, 0.6919], ["O", 0.6799, 0.6875, 0.8707], ["O", 0.8905, 0.3029, 0.8643], ["Dy", 0.6737, 0.6643, 0.3385], ["Hf", 0.4616, 0.3171, 0.3735], ["Dy", 0.7269, 0.8638, 0.4496], ["O", 0.069, 0.8931, 0.3427], ["O", 0.1847, 0.923, 0.5451], ["Dy", 0.9616, 0.2735, 0.6666], ["O", 0.7558, 0.222, 0.404], ["O", 0.6724, 0.445, 0.359], ["Dy", 0.2101, 0.5638, 0.7347], ["Dy", 0.9003, 0.9406, 0.6882], ["Dy", 0.3127, 0.9557, 0.352], ["O", 0.826, 0.7474, 0.2768], ["O", 0.9917, 0.148, 0.7305], ["O", 0.5687, 0.9222, 0.6034], ["O", 0.5889, 0.5934, 0.7722], ["O", 0.9452, 0.1292, 0.3574], ["O", 0.0734, 0.5965, 0.5315], ["O", 0.4337, 0.0167, 0.6694], ["Dy", 0.6697, 0.1463, 0.8571], ["Dy", 0.36, 0.1558, 0.8219], ["O", 0.3744, 0.999, 0.4471], ["O", 0.7441, 0.8354, 0.5428], ["Dy", 0.2219, 0.8934, 0.7014], ["O", 0.5031, 0.9527, 0.3685], ["O", 0.013, 0.7059, 0.7335], ["H", 0.2025, 0.2228, 0.2526], ["H", 0.2172, 0.5681, 0.2488], ["H", 0.7917, 0.0663, 0.2228], ["H", 0.1519, 0.0212, 0.2353], ["H", 0.5858, 0.3206, 0.8991], ["H", 0.1488, 0.4298, 0.8893], ["H", 0.4106, 0.0044, 0.9198], ["H", 0.7204, 0.7231, 0.906]]}, "definitions": "The barrier for holes is the channel's valence edge less the insulator's, and that for electrons is the insulator's conduction edge less the channel's. By our own rule, the glass's valence edge passes over one filled level for every 20 anions, which in oxides usually puts it 0.2 to 0.7 eV under the highest, and with nitrogen can put it further. Its conduction edge passes over up to as many empty levels that are spread over fewer than ten atoms.", "notes_on_the_results": {"caveats": ["The barriers rest on the dipoles of the film's faces, which the potential and the assumed amount of hydrogen set, and the standard errors leave that out. The potential feels no long-range field, and nothing keeps a film unpolarised. So a stack's barriers are for the film's middle, between faces whose own can differ by up to 1 eV in the stacks that count. An insulator that is grown on a sheet may meet it quite differently, and its screening of the sheet's gap isn't included."]}, "run_times": ["r²SCAN and HSE06 on the channel in our DFT code, 2 runs (3 to 12 atoms): 24 to 45 s each on 16 vCPUs (AMD EPYC, Intel Xeon).", "melt, quench and vibrations of the glass with PET-MAD, 6 runs (104 atoms): 1,430 to 1,929 s each on 4 vCPUs (AMD EPYC).", "r²SCAN relaxation of the glass in our DFT code, 6 runs (104 atoms): 166 to 786 s each on 16 vCPUs (AMD EPYC, Intel Xeon).", "levels of the glass in our DFT code, once with HSE06 and twice with dielectric-dependent PBE0, 6 runs (104 atoms): 301 to 602 s each on 16 vCPUs (AMD EPYC, Intel Xeon).", "melt and quench of the film with PET-MAD, 16 runs (129 atoms): 1,291 to 2,322 s each on 4 vCPUs (AMD EPYC, Intel Xeon).", "relaxation of the sheet on the film with PET-MAD and D3, 16 runs (165 atoms): 507 to 794 s each on 4 vCPUs (AMD EPYC).", "r²SCAN+rVV10 relaxation of the stack in our DFT code, 16 runs (165 atoms): 110 to 261 s each on 16 vCPUs (AMD EPYC, Intel Xeon)."]}